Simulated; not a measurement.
{"formula": "Bi10Te3", "space_group": "R-3m", "property": "surface energy and work function", "of": {"face": "(1 0 -1 1)", "termination": "Bi, with Te at 0.33 Å, Bi at 0.60 Å, Bi at 0.89 Å, Bi at 1.21 Å, Bi at 1.49 Å, Te at 1.80 Å, Bi at 2.10 Å, Bi at 2.38 Å and Bi at 2.71 Å beneath it as cut"}, "method": {"name": "r²SCAN+rVV10 on a slab", "program": "dft", "known_error": "In our r²SCAN tests, work functions were 0.2 eV too low on average and up to 0.7 (37 faces of 16 crystals), and five elements' mean surface energies within 21% of measurement; compounds' are untested."}, "notes": ["The surface stress is rough: in our test on one face of a metal, it went from 0.8 to 1.9 N/m with the mesh and the thickness.", "Layers, chains or molecules can stay where the learned potential left them, with forces under the limit, so the outer atoms' moves are unsure.", "The slab is bare and stoichiometric. A learned potential (PET-OMat) chose its cut and starting positions, from which r²SCAN+rVV10 relaxed it, with its middle held. A reconstruction may have been missed, and no other thickness was tried.", "The values leave out spin–orbit coupling."], "caution": "The crystal's structure or ground state is in some doubt; see the notes after the results.", "structure": {"cell": {"a": 4.479, "c": 79.281}, "sites": [["Bi", "6c", 0, 0, 0.0784], ["Bi", "6c", 0, 0, 0.151], ["Bi", "6c", 0, 0, 0.2344], ["Bi", "6c", 0, 0, 0.3083], ["Bi", "6c", 0, 0, 0.4638], ["Te", "3a", 0, 0, 0], ["Te", "6c", 0, 0, 0.3795]], "relaxed_in": "r²SCAN+rVV10", "starting_structure": "a calculated one, made by putting other elements into a structure from the Materials Project or the Crystallography Open Database and relaxing it with the learned potential PET-OMat", "slab": {"atoms": 39, "thickness_A": 11.6, "surface_cell": {"a": 4.48, "b": 26.55, "gamma": 94.8}}}, "values": {"surface_energy_J_per_m2": 0.63, "work_function_eV": 4.2, "tensile_surface_stress_averaged_over_directions_N_per_m": 0.8, "outer_atoms_move_out_from_slab_middle_A": {"Bi": -0.13}}, "ground_state": {"method": "r²SCAN+rVV10", "program": "dft", "energy_above_hull_meV_per_atom": 6, "magnetic_order": "none"}, "notes_on_the_results": {"notes": ["The cut breaks 5.1 Bi–Te (3.08 to 3.26 Å) and 3.4 Bi–Bi (3.06 Å) bonds per nm², besides 4.2 Bi–Bi (3.59 to 3.60 Å) and 1.7 Bi–Te (3.63 Å) contacts, for the two new faces together.", "Another cut of this face gives 0.53 J/m².", "The remaining notes are on the crystal's structure and ground state.", "The ground state's bands, in r²SCAN+rVV10, touch or overlap only slightly, and that functional can close a real gap."]}, "run_times": {"this_property": ["The learned potential PET-OMat, first guess at the structure, which DFT may not use (13 atoms): 12 s on 4 vCPUs (AMD EPYC).", "The learned potential PET-OMat, screening and relaxations of candidate slabs, 3 runs (at most 128 atoms): from 59 s (1 face) to 7.3 min (16 faces) on 16 vCPUs (AMD EPYC), summing to 10 min.", "r²SCAN+rVV10 relaxation in a fixed cell, 4 runs (cell with vacuum): from 14 s (13 atoms, 81 k-points, 5 steps) to 5.2 min (39 atoms, 18 k-points, 20 steps) on 16 vCPUs (AMD EPYC), summing to 10 min.", "r²SCAN+rVV10 single point, 5 runs: from 13 s (13 atoms, 169 k-points, cell with vacuum) to 1.8 min (52 atoms, 26 k-points, cell with vacuum) on 16 vCPUs (AMD EPYC), summing to 6.5 min.", "r²SCAN+rVV10 single point (13 atoms, 507 k-points): 30 s on 16 vCPUs (AMD EPYC).", "r²SCAN+rVV10 single point (13 atoms, 520 k-points): 2.5 min on 4 vCPUs (Intel Xeon 6975P-C).", "Together these used 7.4 vCPU-hours.", "These runs were for 4 cuts of its faces together."]}}